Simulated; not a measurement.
{"formula": "InNb2S4", "space_group": "Imm2", "property": "relaxed structure and formation energy", "method": {"name": "r²SCAN", "program": "dft", "known_error": "On compounds other than oxides and halides in our tests, it missed measured formation enthalpies by 0.06 eV per atom and volumes by 1.6% on average. Its competing phases and elements may have used any of our builds. Put on one zero, their energies agreed within 0.13 meV per atom in nine of ten, but about one magnetic run in fifty ended in another state."}, "notes": ["A learned potential took the relaxation's first steps, and DFT finished it. No distortion of lower symmetry was looked for, except any that an order of spins or orbitals brings, so the crystal may be unstable against one.", "The hull is built from a list of measured and predicted phases of these elements, in the same method. Most of those were relaxed by a learned potential and then loosely by DFT, which in a few left the potential's cell as it was.", "In our tests the cohesive energies of 22 transition metals missed by 0.4 eV per atom on average, and a compound carries its elements' errors in proportion.", "The states at the Fermi level are averaged over about 0.1 eV.", "A label such as S1 counts that element's sites, in the structure's order.", "The formation energy is relative to tetragonal In, bcc Nb and orthorhombic S₈.", "Our list of phases has no other structure of this formula, so none was compared."], "values": {"formation_energy_eV_per_atom": -1.141, "energy_above_hull_meV_per_atom": 19, "cohesive_energy_eV_per_atom": 5.01, "band_gap_eV": 0.0, "states_at_fermi_level_per_eV_per_atom": 0.36, "unenhanced_sommerfeld_coefficient_mJ_per_K2_per_mol_of_atoms": 0.85, "density_g_per_cm3": 4.58, "volume_Å3_per_atom": 22.22, "magnetic_order": "none", "dimensions_of_bonding": 3, "is_polar": true, "nearest_neighbours_Å": {"Nb–S": 2.47, "In–S": 2.99}, "neighbours": {"In": "6 S (2 at 2.99 and 4 at 3.16 Å) and 2 In at 3.37 Å", "Nb": "6 S (1 at 2.47, 2 at 2.48 and 3 at 2.49 Å) and 6 Nb (4 at 3.36 and 2 at 3.37 Å) [NbS₆ trigonal prism]", "S1": "3 Nb (2 at 2.48 and 1 at 2.49 Å) and 1 In at 2.99 Å", "S2": "3 Nb (1 at 2.47 and 2 at 2.49 Å) and 2 In at 3.16 Å"}, "shortest_distances_of_other_pairs_Å": {"In–Nb": 3.98}, "lowest_mixture_of_other_formulas": [{"formula": "Nb2S3", "space_group": "P6_322", "share_of_atoms": 0.714, "formation_energy_eV_per_atom": -1.341, "structure_is_from": "our own calculations"}, {"formula": "InS", "space_group": "P6_3/mmc", "share_of_atoms": 0.286, "formation_energy_eV_per_atom": -0.707, "structure_is_by_analogy": true}], "energy_above_that_mixture_meV_per_atom": 19}, "structure": {"cell": {"a": 3.37, "b": 15.849, "c": 5.825}, "sites": [["In", "2a", 0, 0, 0], ["Nb", "4d", 0, 0.2507, 0.0295], ["S", "4d", 0, 0.1521, 0.6967], ["S", "4d", 0, 0.3472, 0.6956]], "relaxed_in": "r²SCAN", "before_relaxation": {"source": "a calculated one, made by putting other elements into a structure from the Materials Project or the Crystallography Open Database and relaxing it with the learned potential PET-OMat", "space_group": "Imm2", "cell": {"a": 3.38, "b": 15.855, "c": 5.829}, "sites": [["In", "2a", 0, 0, 0], ["Nb", "4d", 0, 0.2503, 0.0279], ["S", "4d", 0, 0.1511, 0.6936], ["S", "4d", 0, 0.3487, 0.6944]]}}, "notes_on_the_results": {"notes": ["Through its 6 S, In shares faces with 2 Nb, edges with 2 In, and corners with 12 Nb. Through its 6 S, Nb shares a face with 1 In, edges with 6 Nb, and corners with 6 In.", "The InS in the mixture lies 5 meV per atom below a measured form, which is in space group Pnnm (COD 1540925).", "The relaxed crystal is itself among the listed phases, one built by analogy with a form of InTa₂S₄.", "No lower state came from starting with parallel or opposed spins."]}, "run_times": {"relaxation_and_ground_state": ["The learned potential PET-MAD, first guess at the structure, which DFT may not use (7 atoms): 12 s on 4 vCPUs (AMD EPYC).", "r²SCAN single point, 7 runs (7 atoms): from 12 s (240 k-points, light settings) to 29 s (240 k-points, spin-polarised, light settings) on 4 vCPUs (AMD EPYC), summing to 2.2 min.", "r²SCAN single point, 4 runs (14 atoms, spin-polarised, light settings): from 8 s (120 k-points) to 17 s (144 k-points) on 16 vCPUs (AMD EPYC), summing to 53 s.", "r²SCAN relaxation, 2 runs (7 atoms, 6 steps): 13 s (288 k-points) and 23 s (768 k-points) on 16 vCPUs (AMD EPYC).", "r²SCAN single point with band energies (7 atoms, 320 k-points, bands at 258 k-points): 19 s on 16 vCPUs (AMD EPYC).", "Together these used 39 vCPU-minutes."]}}